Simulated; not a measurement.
{"fragment": "cyclo[CCHCHCHCHCH]", "formula": "C6H5", "face": "Cu(111)", "about": "Part of a network of reactions for the thermal atomic layer deposition of Cu on itself. The slab was cut from the crystal at rev-vdW-DF2's lattice (a = 3.608 Å), and is 6.2 Å thick, with its lowest 50% of atoms held. In rev-vdW-DF2's tests of this slab with Cl, CO and an adatom, a finer k-mesh than the energies' moved an energy of adsorption by up to 0.02 eV (1.4%), a wider cell (where the site was the same) by 0.03 eV (2.2%), and more held layers by 0.04 eV (3.0%), where the percentages are of those energies' mean size.", "method": "Plane-wave PAW DFT. rev-vdW-DF2 made the structures and vibrations, from starts that learned potentials proposed, and r²SCAN+rVV10, optB88-vdW and RPBE are single points on those structures. optB88-vdW is close kin to rev-vdW-DF2, so their agreement shows little, and RPBE has no dispersion, so it binds large fragments too weakly. A star marks what is adsorbed. Each fragment is alone in its cell on a clean face, where a film that grows is crowded and rough. Energies are electronic, with no zero-point energy unless they say so. The slab is Cu64, with its lowest 32 atoms held, in a cell of 0.90 nm² by 25 Å, with a dipole correction. Its k-mesh is 2×2 shifted for structures and 4×4 shifted for energies, which are extrapolated from a Gaussian smearing of 0.2 eV. Each energy had a search for lower electronic states. rev-vdW-DF2's also tested for a magnet, and the other methods have spin only where it found one. Free molecules and solids were relaxed in rev-vdW-DF2 too, in cells and meshes of their own, and each method has one cutoff for them and the slab. Atoms count as bonded within 1.22 times the sum of their covalent radii plus 0.1 Å, and hollows of different stacking aren't told apart. Wavenumbers are with the slab held still, so by the reduced mass the stretch of a bond to one of its atoms is too low, by up to about half where that atom is much the lighter.", "search": "The learned potential PET-MAD relaxed 112 starts, which were made by docking it at random sites. It then tried 96 changes to the lowest. Another learned potential relaxed 144 more starts. DFT relaxed 5 of the proposed structures.", "known_errors": ["Against 9 binding energies of H, O and small molecules on Ru, Rh and Ir, derived from measurements, the mean absolute error was 0.33 eV (29% of the mean size) in rev-vdW-DF2, 0.49 (43%) in r²SCAN+rVV10, 0.33 (29%) in optB88-vdW and 0.29 (25%) in RPBE. In rev-vdW-DF2, all of them were too strong. RPBE's error is mostly that of NH₃ and two alkanes, which it binds too weakly or not at all. In rev-vdW-DF2, 7 differences between them of over 0.2 eV (0.61 on average) were 25% off, and 100% had the right sign. So rev-vdW-DF2 missed our pass mark (0.2 eV and 25%, with differences under 50% off and 85% right in sign). Trends between faces are barely tested. No measured case had a halogen, a precursor or a large ligand, or was on Mo or a compound.", "A random 75 early fragments were searched again, about three times as hard and from another seed. In rev-vdW-DF2 that found a state over 0.1 eV lower (3% of a mean formation energy) in 6 of them, by at most 0.8 eV. The larger ones among them had had about 50 to 65 starts on PET-MAD, where later ones have 112."], "formation_energy_eV": {"reaction": "6 CH4(g) → cyclo[CCHCHCHCHCH]* + 9.5 H2(g)", "rev-vdW-DF2": 6.91, "r²SCAN+rVV10": 7.53, "optB88-vdW": 6.8, "RPBE": 8.62, "range": "1.82 eV, 24% of their mean size (0.73 eV without RPBE)", "signs": "agree"}, "in_rev-vdW-DF2": {"bonded": "C to 1 Cu (×3)", "bonds_to_the_slab_Å": {"C1–Cu(s)": [1.98], "C2–Cu(s)": [2.34], "C10–Cu(s)": [2.34]}, "own_bonds_Å": {"C1–C2": 1.43, "C2–C4": 1.4, "C4–C6": 1.39, "C6–C8": 1.39, "C1–C10": 1.43, "C8–C10": 1.4}, "bader_charge_e": -0.35, "bader_charges_e": {"C1": -0.27, "C2": -0.09, "C4": -0.02, "C6": -0.01, "C8": -0.02, "C10": -0.09}, "work_function_eV": {"clean": 5.02, "with_it": 4.31}, "d_band_centre_of_the_bonded_atoms_when_clean_eV": -2.44, "largest_move_of_a_slab_atom_Å": 0.18, "wavenumbers_cm-1": "44 45 108 134 142 222 394 407 603 613 673 691 792 849 917 957 966 981 1032 1045 1149 1166 1241 1302 1391 1422 1524 1534 2990 2991 3071 3078 3098", "poses_and_their_eV_above_it_on_the_structures_mesh": [["C to 1 Cu (×3)", 0.0], ["C to 1 Cu (×3)", 0.02], ["C to 2 Cu", 0.05]], "structure_Å": "C1 0.00 0.00 1.76; C2 1.20 0.54 2.32; H3 2.16 0.05 2.11; C4 1.20 1.60 3.24; H5 2.15 1.97 3.63; C6 -0.01 2.15 3.68; H7 -0.01 2.99 4.37; C8 -1.21 1.59 3.25; H9 -2.16 1.96 3.63; C10 -1.21 0.53 2.32; H11 -2.16 0.03 2.12; Cu(s) -0.01 -1.18 0.17; Cu(s) 1.27 1.10 0.05; Cu(s) -1.30 1.10 0.05"}, "run_times": ["a search for a fragment's poses with the learned potential PET-MAD (75 atoms): 1,006 s on 16 vCPUs (Intel Xeon).", "relaxations with a learned potential, and not DFT (75 atoms): 35 s on one shared H100.", "rev-vdW-DF2 relaxation of a slab, 6 runs (64 to 75 atoms): 33 to 822 s each on 16 vCPUs (AMD EPYC, Intel Xeon).", "rev-vdW-DF2 single point on a slab, with a search for lower electronic states, 4 runs (64 to 75 atoms): 22 to 654 s each on 16 vCPUs (AMD EPYC, Intel Xeon).", "r²SCAN+rVV10 single point on a slab, with a search for lower electronic states, 2 runs (64 to 75 atoms): 210 to 348 s each on 16 vCPUs (AMD EPYC).", "optB88-vdW single point on a slab, with a search for lower electronic states, 2 runs (64 to 75 atoms): 62 to 73 s each on 16 vCPUs (AMD EPYC, Intel Xeon).", "RPBE single point on a slab, with a search for lower electronic states, 2 runs (64 to 75 atoms): 50 to 97 s each on 16 vCPUs (AMD EPYC).", "rev-vdW-DF2 force constants of an adsorbate by finite differences in the DFT code, 2 runs (75 atoms): 431 to 2,763 s each on 16 vCPUs (AMD EPYC, Intel Xeon)."]}